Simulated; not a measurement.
{"formula": "AgAuS3", "space_group": "P2_1/c", "property": "Mössbauer parameters", "of": {"nucleus": "197Au"}, "method": {"name": "r²SCAN", "program": "dft", "known_error": "Those of linear gold(I) were 11 to 38% too small, and those of square-planar gold(III) up to 1.9 mm/s off, most of all where the measured one is near zero."}, "notes": ["Spin–orbit coupling is left out, which can move the gradients at and beside Au. In our tests it moved some heavy elements' by next to nothing, and Bi's in Bi₂Se₃ by over half.", "The line was fitted to shifts from −1.47 to +2.45 mm/s, so one outside that range may be further off.", "The remaining notes are on the crystal's structure and ground state.", "r²SCAN puts Cu's and Ag's filled d levels too high, so such a compound's gap is typically 0.6 to 1.1 eV too narrow, and can close."], "values": {"sites": {"Au": {"isomer_shift_mm_per_s": null, "quadrupole_splitting_mm_per_s": -5.24, "Vzz_1e21_V_per_m2": -49.2, "asymmetry": 0.17, "Vzz_axis": "towards a neighbouring S"}}}, "structure": {"cell": {"a": 4.562, "b": 11.508, "c": 8.615, "beta": 93.28}, "sites": [["Ag", "4e", 0.2693, 0.1893, 0.4113], ["Au", "4e", 0.3365, 0.5883, 0.8085], ["S", "4e", 0.0098, 0.736, 0.8539], ["S", "4e", 0.2672, 0.6199, 0.4188], ["S", "4e", 0.339, 0.5635, 0.1915]], "relaxed_in": "r²SCAN", "starting_structure": "a calculated one from the Alexandria database"}, "ground_state": {"method": "r²SCAN", "program": "dft", "energy_above_hull_meV_per_atom": 96, "magnetic_order": "none"}, "notes_on_the_results": {"notes": ["The parameters are for atoms at rest. Velocities are for the γ ray of 77.3 keV. The splitting has the sign of eQVzz, for the ground level's tabulated quadrupole moment Q of +547 mb (Stone, IAEA, INDC(NDS)-0833, 2021).", "At Au the isomer shift comes out as +2.76 mm/s.", "By Löwdin's projections in the DFT code, Au's d orbitals hold 9.65 electrons, and dxy + dx²−y² − (dxz + dyz)/2 − dz² is +0.25, with z along the axis of Vzz. These counts move charge from anions to cations, so they compare only between sites with like neighbours, and to about 0.03 electron. A positive imbalance makes Vzz more positive, but uneven p orbitals, which aren't counted, often outweigh it.", "The isomer shift is against a source in Pt, from the density at the nucleus by a straight line that is fitted to the measured shifts of 12 sites. It misses those by nearly a fifth of their range, so the shift isn't given as a value."]}, "run_times": {"this_property": ["r²SCAN single point with electric field gradients (20 atoms, 96 k-points): 65 s on 4 vCPUs (Intel Xeon).", "r²SCAN single point (20 atoms, 96 k-points): 20 s on 16 vCPUs (AMD EPYC).", "Together these used 9.7 vCPU-minutes."]}}